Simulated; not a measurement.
{"formula": "Ca2MnHfO6", "space_group": "P2_1/c", "property": "electric field gradients and quadrupole couplings", "method": {"name": "r²SCAN+U (U = 1.7 eV on Mn)", "program": "dft", "known_error": "In our tests on 74 crystals, none a known magnet or with a U, 83 quadrupole couplings lay typically 10% from the measured ones, but small ones can be far off, and in four salts with nearly degenerate d orbitals Fe's Mössbauer splittings were mostly 1.6 to 3 times too large."}, "notes": ["The gradients are for atoms at rest. Vzz is the tensor's principal value of largest size. A coupling is the size of eQVzz/h, for the isotope's tabulated quadrupole moment Q (Stone, IAEA, INDC(NDS)-0833, 2021). A site's number counts its element's sites in the structure's order.", "Spin–orbit coupling is left out, which can move the gradients at and beside Hf. In our tests it moved some heavy elements' by next to nothing, and Bi's in Bi₂Se₃ by over half.", "The gradients are those of the magnetic state, whose order, uneven filling of the orbitals or slight distortion can give a site a gradient or an asymmetry that the structure's symmetry forbids. Where it makes a site's atoms differ, the largest is given. An NQR line leaves out the hyperfine field of that order, which would split it.", "The remaining notes are on the crystal's structure and ground state.", "In our tests on oxides, the gap in r²SCAN with a U missed measured ones by 0.5 eV on average, and was about as often too wide as too narrow.", "r²SCAN+U can choose the wrong magnetic order, or give one to a crystal that really has none."], "caution": "Some of these results are doubtful; see the notes after them.", "structure": {"cell": {"a": 5.414, "b": 5.51, "c": 9.392, "beta": 124.86}, "sites": [["Ca", "4e", 0.2388, 0.0438, 0.7489], ["Mn", "2a", 0, 0, 0], ["Hf", "2d", 0.5, 0, 0.5], ["O", "4e", 0.1525, 0.2178, 0.4564], ["O", "4e", 0.2385, 0.6993, 0.4566], ["O", "4e", 0.3222, 0.0228, 0.2394]], "relaxed_in": "r²SCAN+U (U = 1.7 eV on Mn)", "starting_structure": "a calculated one from the Alexandria database"}, "values": {"sites": {"Ca": {"Vzz_1e21_V_per_m2": -2.19, "asymmetry": 0.33, "isotope": "43Ca", "quadrupole_coupling_size_MHz": 2.16, "highest_NQR_line_MHz": 0.459}, "Mn": {"Vzz_1e21_V_per_m2": -0.29, "asymmetry": 0.82, "Vzz_axis": "at 32° to its shortest bond (to O)", "isotope": "55Mn", "quadrupole_coupling_size_MHz": 2.34, "highest_NQR_line_MHz": 0.639}, "Hf": {"Vzz_1e21_V_per_m2": -2.9, "asymmetry": 0.91, "isotope": "177Hf", "quadrupole_coupling_size_MHz": 236, "highest_NQR_line_MHz": 46.1}, "O1": {"Vzz_1e21_V_per_m2": 6.28, "asymmetry": 0.31, "isotope": "17O", "quadrupole_coupling_size_MHz": 3.89, "highest_NQR_line_MHz": 1.15}, "O2": {"Vzz_1e21_V_per_m2": 6.19, "asymmetry": 0.29, "isotope": "17O", "quadrupole_coupling_size_MHz": 3.83, "highest_NQR_line_MHz": 1.13}, "O3": {"Vzz_1e21_V_per_m2": 6.37, "asymmetry": 0.13, "isotope": "17O", "quadrupole_coupling_size_MHz": 3.94, "highest_NQR_line_MHz": 1.18}}}, "ground_state": {"method": "r²SCAN+U", "program": "dft", "energy_above_hull_meV_per_atom": 5, "magnetic_order": "antiferromagnetic"}, "notes_on_the_results": {"notes": ["By Löwdin's projections, Mn's d orbitals hold 4.94 electrons, and dxy + dx²−y² − (dxz + dyz)/2 − dz² is −0.01, with z along the axis of Vzz. These counts move charge from anions to cations, so they compare only between sites with like neighbours, and to about 0.03 electron. A positive imbalance makes Vzz more positive, but uneven p orbitals, which aren't counted, often outweigh it.", "Where the asymmetry is near 1, Vzz's sign and axis say little.", "The remaining notes are on the crystal's structure and ground state.", "In rougher runs, whose k-points may differ, another magnetic order has nearly the lowest one's energy, and a gap in r²SCAN+U that is about 0.3 eV wider."]}, "run_times": {"this_property": ["r²SCAN+U single point with electric field gradients (20 atoms, 200 k-points, spin-polarised): 52 s on 16 vCPUs (AMD EPYC).", "r²SCAN+U single point (20 atoms, 200 k-points, spin-polarised): 72 s on 16 vCPUs (AMD EPYC).", "Together these used 33 vCPU-minutes."]}}